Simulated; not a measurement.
{"formula": "La3N2Se", "space_group": "Cmcm", "property": "relaxed structure and formation energy", "method": {"name": "r²SCAN", "program": "dft", "known_error": "On compounds other than oxides and halides in our tests, it missed measured formation enthalpies by 0.06 eV per atom and volumes by 1.6% on average. Its competing phases and elements may have used any of our builds. Put on one zero, their energies agreed within 0.13 meV per atom in nine of ten, but about one magnetic run in fifty ended in another state."}, "notes": ["A learned potential took the relaxation's first steps, and DFT finished it. No distortion of lower symmetry was looked for, except any that an order of spins or orbitals brings, so the crystal may be unstable against one.", "The hull is built from a list of measured and predicted phases of these elements, in the same method. Most of those were relaxed by a learned potential and then loosely by DFT, which in a few left the potential's cell as it was.", "The states at the Fermi level are averaged over about 0.1 eV.", "A label such as La1 counts that element's sites, in the structure's order.", "The formation energy is relative to double hcp La, N₂ molecules and trigonal Se."], "caution": "Some of these results are doubtful; see the notes after them.", "values": {"formation_energy_eV_per_atom": -1.718, "energy_above_hull_meV_per_atom": 59, "cohesive_energy_eV_per_atom": 5.7, "band_gap_eV": 0.0, "states_at_fermi_level_per_eV_per_atom": 0.36, "unenhanced_sommerfeld_coefficient_mJ_per_K2_per_mol_of_atoms": 0.84, "density_g_per_cm3": 6.35, "volume_Å3_per_atom": 22.84, "magnetic_order": "ferromagnetic", "kind_of_order_is_decided_in_this_method": true, "net_moment_μB_per_formula_unit": 0.89, "dimensions_of_bonding": 3, "is_polar": false, "nearest_neighbours_Å": {"La–N": 2.26, "La–Se": 3.2}, "neighbours": {"La1": "4 N (2 at 2.37 and 2 at 2.66 Å, the nearest two 117° apart), 2 Se at 3.20 Å and 8 La (4 at 3.72 and 4 at 3.82 Å)", "La2": "3 N (1 at 2.26 and 2 at 2.66 Å), 3 Se (2 at 3.28 and 1 at 3.60 Å) and 6 La at 3.47 to 3.82 Å [LaN₃Se₃ octahedron, uneven bonds, angles 76 to 104°]", "N1": "6 La at 2.66 Å", "N2": "4 La (2 at 2.26 and 2 at 2.37 Å)", "Se": "8 La (2 at 3.20, 4 at 3.28 and 2 at 3.60 Å)"}, "lowest_mixture_of_other_formulas": [{"formula": "LaN", "space_group": "I4mm", "share_of_atoms": 0.667, "formation_energy_eV_per_atom": -1.531, "structure_is_from": "our own calculations"}, {"formula": "LaSe", "space_group": "Fm-3m", "share_of_atoms": 0.333, "formation_energy_eV_per_atom": -2.256, "structure_is_from": "the Materials Project"}], "energy_above_that_mixture_meV_per_atom": 54}, "structure": {"cell": {"a": 4.041, "b": 13.482, "c": 10.062}, "sites": [["La", "4c", 0, 0.0647, 0.25], ["La", "8f", 0, 0.3801, 0.0631], ["N", "4a", 0, 0, 0], ["N", "4c", 0, 0.4729, 0.25], ["Se", "4c", 0, 0.7486, 0.25]], "relaxed_in": "r²SCAN", "before_relaxation": {"source": "a calculated one from the Alexandria database", "space_group": "Cmcm", "cell": {"a": 4.03, "b": 13.503, "c": 10.096}, "sites": [["La", "4c", 0, 0.0639, 0.25], ["La", "8f", 0, 0.3798, 0.0634], ["N", "4a", 0, 0, 0], ["N", "4c", 0, 0.4713, 0.25], ["Se", "4c", 0, 0.7476, 0.25]]}}, "notes_on_the_results": {"notes": ["Through its 4 N and 2 Se, La1 shares edges with 12 La, and corners with 6 La (La–N/Se–La 144 to 180°). Through its 3 N and 3 Se, La2 shares a face with 1 La, edges with 10 La, and corners with 11 La (La–N/Se–La 115 to 180°).", "The crystal lies 59 meV per atom above another structure of this formula, one from OQMD in space group P-3m1. That structure has a formation energy of −1.777 eV per atom and 21.5 Å³ per atom, and is listed with 6 atoms in its primitive cell. On its own mesh of k-points, that structure's gap is zero in r²SCAN.", "The LaN in the mixture lies 12 meV per atom below a measured form, which is in space group Fm-3m (COD 1537959).", "DFT often gives a metal weak moments that the real one lacks, so this one's may not be real."]}, "run_times": {"relaxation_and_ground_state": ["The learned potential PET-MAD, first guess at the structure, which DFT may not use (12 atoms): 11 s on 4 vCPUs (AMD EPYC).", "r²SCAN single point, 2 runs (12 atoms): 15 s (160 k-points, light settings) and 21 s (48 k-points, spin-polarised) on 4 vCPUs (Intel Xeon).", "r²SCAN single point, 10 runs: from 7 s (12 atoms, 160 k-points, spin-polarised, light settings) to 44 s (24 atoms, 96 k-points, spin-polarised, light settings) on 16 vCPUs, summing to 3.9 min.", "r²SCAN relaxation, 2 runs (12 atoms, 144 k-points): 14 s (5 steps) and 31 s (spin-polarised, 6 steps) on 16 vCPUs (Intel Xeon).", "r²SCAN single point with band energies, 2 runs (12 atoms, 320 k-points, spin-polarised): 24 s (bands at 8 k-points) and 1.9 min (bands at 160 k-points) on 16 vCPUs (Intel Xeon).", "Together these used 1.9 vCPU-hours."]}}